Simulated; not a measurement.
{"material": "amorphous Ni₅₀B₂₈W₂₂", "nominal_atomic_percent": {"B": 28.0, "Ni": 50.0, "W": 22.0}, "how_its_cells_were_made": "The learned potential PET-MAD-S 1.6 cooled 6 melts of about 100 atoms (starting temperature 3600 to 4200 K) at 98 to 120 K/ps, with its pressure corrected to DFT's, to 45% of their starting temperature, and then to 300 K in a few ps. VASP, in r²SCAN at one k-point, without spin, then relaxed each glass's atoms and volume at 0 K. So fast a quench leaves more disorder than a real glass has, and the composition may really crystallise or unmix.", "cell": "Number 6 of 6. One cell's values scatter about the glass's.", "atoms_in_the_cell": {"B": 28, "Ni": 50, "W": 22}, "structure": {"method": "A learned potential's quench, relaxed in r²SCAN by VASP.", "cubic_cell_side_angstrom": 10.132, "positions_angstrom": {"B": [[4.75, 0.91, 7.37], [6.71, 1.09, 2.52], [8.81, 3.14, 1.37], [6.36, 7.68, 6.3], [2.17, 2.9, 4.35], [3.58, 5.12, 1.42], [7.06, 6.96, 0.16], [4.11, 2.7, 0.14], [9.69, 0.66, 4.53], [1.97, 9.3, 2.78], [9.34, 9.27, 9.48], [4.42, 4.34, 8.01], [4.71, 7.61, 1.95], [8.46, 0.8, 5.93], [2.91, 5.35, 3.07], [6.03, 3.93, 4.37], [3.18, 8.17, 5.05], [4.24, 5.45, 6.67], [6.94, 5.4, 3.53], [0.72, 1.86, 1.61], [8.65, 8.07, 2.99], [9.55, 9.6, 3.16], [3.44, 1.89, 3.63], [1.95, 1.72, 7.23], [1.56, 7.56, 5.0], [1.51, 7.9, 1.43], [8.76, 2.19, 4.39], [9.56, 5.15, 0.51]], "Ni": [[10.06, 6.51, 5.3], [1.28, 5.67, 1.81], [4.35, 7.4, 6.66], [3.57, 9.93, 3.7], [1.38, 4.77, 4.26], [5.58, 3.9, 9.54], [3.25, 9.23, 1.18], [2.95, 6.87, 0.53], [1.87, 6.71, 6.84], [0.93, 5.98, 9.36], [8.55, 5.97, 9.07], [4.95, 0.85, 9.4], [6.18, 2.35, 7.89], [5.69, 9.03, 7.75], [4.21, 9.65, 5.96], [6.91, 7.3, 2.22], [3.35, 1.75, 5.69], [9.67, 8.82, 5.18], [8.68, 2.35, 7.26], [3.95, 3.89, 4.15], [7.99, 6.57, 6.8], [5.14, 3.69, 1.81], [7.72, 7.21, 4.55], [5.46, 1.87, 3.99], [8.94, 1.31, 2.5], [0.57, 3.62, 0.53], [0.55, 7.86, 3.2], [3.64, 2.49, 8.16], [0.01, 3.3, 3.04], [2.88, 4.2, 9.8], [7.77, 8.17, 8.88], [5.05, 3.59, 6.22], [3.42, 6.0, 8.48], [0.57, 9.84, 1.52], [7.13, 2.58, 5.48], [4.95, 5.84, 3.0], [5.59, 9.44, 2.42], [2.97, 7.48, 3.01], [2.9, 0.11, 7.87], [7.45, 3.23, 3.07], [3.74, 8.28, 8.84], [7.17, 4.41, 7.29], [6.87, 2.05, 0.79], [1.39, 1.13, 3.5], [3.28, 6.11, 4.96], [7.87, 9.02, 6.65], [5.92, 5.7, 5.41], [5.16, 6.1, 0.56], [0.8, 2.85, 8.39], [6.3, 0.61, 6.16]], "W": [[2.24, 1.35, 10.09], [5.32, 7.99, 4.33], [9.45, 7.45, 0.8], [7.52, 9.85, 4.09], [7.84, 9.57, 1.16], [8.27, 3.55, 9.3], [0.48, 2.48, 5.67], [0.12, 0.33, 7.62], [2.45, 4.08, 6.54], [7.3, 4.92, 1.12], [10.07, 4.93, 7.28], [7.42, 0.47, 8.66], [1.44, 8.74, 9.42], [5.6, 8.67, 0.11], [9.12, 5.71, 2.89], [9.48, 1.37, 10.02], [8.58, 4.46, 5.16], [2.52, 3.21, 2.05], [9.95, 7.79, 7.63], [5.96, 6.33, 8.29], [1.73, 9.79, 5.62], [4.4, 1.25, 1.74]]}}, "density": {"method": "The volume that VASP's r²SCAN gave after the learned potential's quench.", "known_error": "Against 31 measured amorphous metals it was 3% high on average, and its root-mean-square error in a change was 9%.", "g_per_cm3": 11.6}, "resistivity": {"method": "Calculated by the Kubo–Greenwood formula, in r²SCAN without spin, by our plane-wave PAW DFT code, at 500 eV on a shifted 3×3×3 mesh. The formula's delta function is broadened to a half-width of 0.1 eV at 1/e of its height. The conductivity is averaged over the axes. The structure is VASP's relaxed one, with no thermal motion, so the temperature enters only by the Fermi function. Spin–orbit coupling, localisation beyond the cell, and a real sample's impurities, voids and surfaces are left out.", "known_error": "It narrowly missed our bar on 93 measured amorphous metals with under 40% of Mn, Fe and Co. It was about 10% low on average, and the root-mean-square error of the logarithm was 26% (32% among films), against 53% for one constant. By a split made afterwards, the 71 that are based on transition metals give 21% against 28%, with 83% of clearly different pairs in the right order, where our bar is 85%. All ten that measure over 300 µΩ cm came out at 0.4 to 0.7 of that. Only one of the 93 held nitrogen, and none was a boride or phosphide of an early transition metal.", "at_300_k_microohm_cm": 157.0, "at_other_broadenings_microohm_cm": {"0.05 eV": 161.0, "0.2 eV": 156.0, "0.4 eV": 156.0}, "notes_on_the_results": {"cautions": ["Among the checked alloys that were calculated at 100 to 200 µΩ cm, one constant did as well as this method (22%), so a small difference from another such alloy may not be real."]}}, "density_of_states": {"method": "Our sums over the same levels, in r²SCAN without spin, by our plane-wave PAW DFT code, each broadened by exp(−x²/s²) with s = 0.15 eV, and counting both spins.", "known_error": "It wasn't checked against measurements. A measured Sommerfeld coefficient is larger than the bare one, by the electrons' coupling to vibrations and spins.", "at_the_fermi_level_per_ev_and_atom": 0.59}, "run_times": ["r²SCAN ground state and Kubo–Greenwood sums in our DFT code (100 atoms): 132 s on 16 vCPUs (AMD EPYC)."]}